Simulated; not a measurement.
{"formula": "Pb3Se2I2", "space_group": "C2/m", "property": "relaxed structure and formation energy", "method": {"name": "r²SCAN+rVV10", "program": "dft"}, "notes": ["A learned potential took the relaxation's first steps, and DFT finished it. No distortion of lower symmetry was looked for, except any that an order of spins or orbitals brings, so the crystal may be unstable against one.", "The values with spin–orbit coupling rest on a further run, with no atom moved. All the others leave it out. In our tests on four compounds of Pb, formation energies lay 0.12 eV per atom below measured enthalpies on average without the coupling, and 0.03 below with it.", "The hull is built from a list of measured and predicted phases of these elements, in the same method. Most of those were relaxed by a learned potential and then loosely by DFT, which in a few left the potential's cell as it was.", "Without spin–orbit coupling, which lowers free atoms of Tl, Pb, Bi and Po, the cohesive energy is too high.", "A label such as Pb1 counts that element's sites, in the structure's order.", "The formation energy is relative to fcc Pb, trigonal Se and solid I₂.", "Our list of phases has no other structure of this formula, so none was compared.", "Without spin–orbit coupling, the gap in r²SCAN+rVV10 of a compound of Pb, Bi or Po can be far wider than the real one, as it is in PbTe and Bi₂Te₃.", "With spin–orbit coupling a gap in r²SCAN+rVV10 is usually too narrow, so it needn't be nearer the real one than the gap without."], "structure": {"cell": {"a": 14.441, "b": 4.365, "c": 8.04, "beta": 98.47}, "sites": [["Pb", "2a", 0, 0, 0], ["Pb", "4i", 0.245, 0, 0.7765], ["Se", "4i", 0.3691, 0, 0.0952], ["I", "4i", 0.1147, 0, 0.376]], "relaxed_in": "r²SCAN+rVV10", "before_relaxation": {"source": "a calculated one from the Alexandria database", "space_group": "C2/m", "cell": {"a": 14.612, "b": 4.435, "c": 8.314, "beta": 99.22}, "sites": [["Pb", "2a", 0, 0, 0], ["Pb", "4i", 0.2429, 0, 0.7798], ["Se", "4i", 0.3686, 0, 0.0887], ["I", "4i", 0.1195, 0, 0.367]]}}, "values": {"formation_energy_eV_per_atom": -0.67, "energy_above_hull_meV_per_atom": 26, "cohesive_energy_eV_per_atom": 3.19, "band_gap_eV": 1.49, "gap_is_direct": true, "least_direct_gap_eV": 1.49, "density_g_per_cm3": 6.85, "volume_Å3_per_atom": 35.8, "magnetic_order": "none", "formation_energy_with_spin_orbit_eV_per_atom": -0.572, "band_gap_with_spin_orbit_eV": 0.87, "least_direct_gap_with_spin_orbit_eV": 0.9, "dimensions_of_bonding": 3, "is_polar": false, "nearest_neighbours_Å": {"Pb–Se": 2.9, "Pb–I": 3.23}, "neighbours": {"Pb1": "4 Se at 3.06 Å and 2 I at 3.23 Å [PbSe₄I₂ octahedron]", "Pb2": "3 Se (1 at 2.90 and 2 at 3.01 Å) and 3 I (2 at 3.33 and 1 at 3.48 Å) [PbSe₃I₃ octahedron, angles 82 to 94°]", "Se": "5 Pb (1 at 2.90, 2 at 3.01 and 2 at 3.06 Å)", "I": "4 Pb (1 at 3.23, 2 at 3.33 and 1 at 3.48 Å)"}, "lowest_mixture_of_other_formulas": [{"formula": "PbSe", "space_group": "Fm-3m", "share_of_atoms": 0.571, "formation_energy_eV_per_atom": -0.669, "structure_is_from": "the Materials Project"}, {"formula": "PbI2", "space_group": "P6_3mc", "share_of_atoms": 0.429, "formation_energy_eV_per_atom": -0.732, "structure_is_from": "the Materials Project"}], "energy_above_that_mixture_meV_per_atom": 26}, "notes_on_the_results": {"notes": ["Through its 4 Se and 2 I, Pb1 shares edges with 8 Pb, and corners with 6 Pb (Pb–Se/I–Pb 174 to 178°). Through its 3 Se and 3 I, Pb2 shares edges with 9 Pb, and corners with 3 Pb (Pb–Se/I–Pb 174 to 178°).", "No moments survive from a start with parallel spins.", "The band gap is direct, at a point near k = (0.83, 0, 0.1). Here k is in the reciprocal axes of the conventional cell."], "on_the_method": {"known_error": "On compounds with a large volume per atom in our tests, it missed measured formation enthalpies by 0.06 eV per atom and volumes by 1.7% on average. Its competing phases and elements may have used any of our builds. Put on one zero, their energies agreed within 0.13 meV per atom in nine of ten, but about one magnetic run in fifty ended in another state."}}, "run_times": {"relaxation_and_ground_state": ["The learned potential PET-MAD, first guess at the structure, which DFT may not use (7 atoms): 11 s on 4 vCPUs (AMD EPYC).", "r²SCAN+rVV10 single point, 2 runs (7 atoms): 9 s (24 k-points) and 19 s (36 k-points, spin-polarised) on 4 vCPUs (Intel Xeon).", "r²SCAN+rVV10 relaxation (7 atoms, 36 k-points, 8 steps): 36 s on 4 vCPUs (Intel Xeon).", "r²SCAN+rVV10 relaxation (7 atoms, 160 k-points, 7 steps): 20 s on 16 vCPUs (Intel Xeon).", "r²SCAN+rVV10 single point with band energies (7 atoms, 48 k-points, bands at 85 k-points): 14 s on 16 vCPUs (Intel Xeon).", "r²SCAN+rVV10 single point with band energies, 4 runs (7 atoms, 48 k-points): from 12 s (bands at 11 k-points) to 20 s (bands at 33 k-points) on 4 vCPUs (Intel Xeon), summing to 63 s.", "r²SCAN+rVV10+SOC single point with band energies, 2 runs (7 atoms, 24 k-points): 5 s (bands at 12 k-points) and 6 s (with a search for the band edges over many further k-points) on 16 vCPUs (AMD EPYC).", "Together these used 21 vCPU-minutes."]}}